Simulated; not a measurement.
{"formula": "Ca3Au2Sn4", "space_group": "C2/m", "property": "Bader charges", "method": {"name": "r²SCAN, with Bader's analysis of the density", "program": "our DFT code", "known_error": "In our tests on over 100 crystals, our DFT code's and VASP's mean charges of an element differed by 0.01 e in the median, and by about 0.3 e at most, in perchlorates, where our DFT code's match a calculation with all the electrons."}, "notes": ["A Bader charge is not an oxidation state: in a salt it's usually smaller, and in an alloy it also counts how the atoms share the space.", "Our own script averages the atoms' charges, and gives any maximum of the density on a bond between two like atoms of a non-metal or metalloid to those atoms.", "Electrons between the atoms, as in an electride, count as an atom's unless the density has a maximum there.", "The values leave out spin–orbit coupling."], "structure": {"cell": {"a": 11.304, "b": 4.852, "c": 9.102, "beta": 113.66}, "sites": [["Ca", "2a", 0, 0, 0], ["Ca", "4i", 0.3205, 0, 0.3588], ["Au", "4i", 0.4065, 0, 0.7288], ["Sn", "4i", 0.0202, 0, 0.3517], ["Sn", "4i", 0.2714, 0, 0.9214]], "relaxed_in": "r²SCAN", "starting_structure": "a calculated one from the Alexandria database"}, "values": {"mean_charges_e": {"Ca": 1.39, "Au": -1.27, "Sn": -0.4}, "mean_basin_volumes_Å3": {"Ca": 14.7, "Au": 31.9, "Sn": 30.2}}, "ground_state": {"method": "r²SCAN", "program": "our DFT code", "energy_above_hull_meV_per_atom": 86, "magnetic_order": "none"}, "run_times": {"this_property": ["Our DFT code, r²SCAN single point with Bader charges (9 atoms, 432 k-points): 13 s on 16 vCPUs (AMD EPYC)."]}}